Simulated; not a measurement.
{"formula": "LaAuIn2", "space_group": "Cmcm", "property": "optical response and colour of a metal", "method": {"name": "r²SCAN", "program": "dft", "known_error": "In our tests on 21 metals, its reflectance near 633 nm missed the measured one by 4 percentage points in the median, but by 19 to 28 in copper, TiN and AuAl₂, and in an earlier test by 38 in VN."}, "notes": ["The spectrum is that of independent particles, without local fields or spin–orbit coupling. The free electrons' damping isn't calculated, but taken as 0.1 eV. The transitions between bands are smeared by 0.1 eV, and their lifetimes, which would smooth peaks and dips, are left out.", "A reflectance is a flat surface's at normal incidence, and the colour is that of its mirror reflection in daylight. They and ε are means over polarisations. The film is free-standing and has that mean ε, and the sunlight is AM1.5G. The sphere is far smaller than the wavelength, and a value for a range is a mean over photon energy.", "r²SCAN puts the filled d bands of Au too high, so any transitions from them begin too low, in a true metal by some tenths of an eV. r²SCAN misplaces the f levels of La, so the transitions from or to them are unreliable.", "The lowest plasmon is taken as the first energy at which ε₁ rises through zero with an ε₂ under 2, or under 5 if that zero is sharp. The strongest peak of energy loss can lie far higher. Over 8 eV ε₁ often grazes zero, so the plasmon can be many eV wide, and another zero could have counted. Its energy hasn't been tested against measurement."], "structure": {"cell": {"a": 4.793, "b": 11.162, "c": 7.385}, "sites": [["La", "4c", 0, 0.0854, 0.25], ["Au", "4c", 0, 0.7964, 0.25], ["In", "8f", 0, 0.3698, 0.0498]], "relaxed_in": "r²SCAN", "starting_structure": "a calculated one from the Alexandria database"}, "values": {"unscreened_plasma_energy_of_free_electrons_eV": 3.24, "least_unscreened_plasma_energy_over_polarisations_eV": 3.05, "polarisation_of_plasmon_and_onset": "along b", "lowest_plasmon_eV": 12.01, "interband_onset_eV": null, "reflectance_percent": {"450 nm": 57, "550 nm": 59, "633 nm": 59, "650 nm": 59}, "permittivity_at_633_nm": {"ε1": -1.3, "ε2": 27}, "interband_ε2": {"0.5 eV": 26, "0.75 eV": 31, "1 eV": 41, "1.25 eV": 38, "1.5 eV": 30, "2 eV": 26, "3 eV": 14, "5 eV": 5.5}, "plasmonic_quality_−ε1/ε2_at_633_nm": 0.05, "colour_CIELAB": {"L*": 82, "a*": -2, "b*": 2, "C*": 3}, "sunlight_absorbed_by_an_opaque_piece_percent": 41, "daylight_through_a_10_nm_film_percent": 18, "width_of_hyperbolic_range_eV": 0.0, "absorption_of_a_small_sphere_in_water_um2_per_um3": {"400 to 700 nm": 14, "700 to 1350 nm": 3.8}, "mean_interband_ε2_from_800_to_2500_nm": 34}, "ground_state": {"method": "r²SCAN", "program": "dft", "energy_above_hull_meV_per_atom": 19, "magnetic_order": "none"}, "notes_on_the_results": {"notes": ["The free electrons' plasma energy is 3.24 eV (3.0 along a, 3.5 along b and 3.1 along c). The plasmon is given for light polarised along b, where the crystal conducts best. That polarisation's ε₁ first rises through zero at 0.59 eV, but with an ε₂ of 22 that is too damped to count as a plasmon. The lowest zero that is sharp, or has little loss, is the plasmon at 12.01 eV.", "Up to 8 eV, the mean ε₂ of the transitions between bands has a local peak of 43 at 1.1 eV. For light polarised along b, the ε₂ of the transitions between bands is already over 1 at 0.3 eV, the lowest energy that is looked at, so no onset is given. A clear window, in which it stays under 1 just above the plasmon, is looked for only where the plasmon lies under 5 eV.", "At 633 nm, by axis, ε is 3.7 + 26i along a, −5.6 + 33i along b and −2.0 + 22i along c. Depending on the polarisation, it reflects 56% along a, 64% along b and 57% along c, a contrast of 8 points.", "The absorption of a small sphere of it in water has no strong, clear peak between 0.5 and 5 eV, but rises to 87 μm² per μm³ by 5 eV. The sphere's plasmon needs ε₁ near −3.5 and a small ε₂.", "From 1.66 eV to 2.29 eV, ε₁ is negative for one polarisation and positive for another, and that is the widest of several such stretches. But to count as hyperbolic it has to be larger in size than ε₂ in both, and no such range is 0.05 eV wide. Within that stretch it comes nearest at 1.94 eV, where ε is 3.8 + 26i along a, −5.1 + 33i along b and −2.2 + 22i along c."]}, "run_times": {"this_property": ["r²SCAN single point with independent-particle optics (8 atoms, 288 k-points, 144-point k-mesh for the optics, 137 bands, k·p interpolation between the k-points): 1.8 min on 4 vCPUs (Intel Xeon)."]}}